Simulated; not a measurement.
{"formula": "Si3N4", "space_group": "Fd-3m", "property": "band gap under pressure", "method": {"name": "r²SCAN, from cells of slightly less and more volume with the shape and atoms relaxed, at 0 K", "program": "dft", "known_error": "In our tests of r²SCAN on nine mostly stiff crystals without moments, the gap's dE/d ln V was on average 1.0 eV from the measured one and its dE/dP 7 meV per GPa, though a soft crystal's error per GPa can be many times that."}, "notes": ["The remaining notes are on the crystal's structure and ground state.", "The gap in r²SCAN is typically 20 to 30% too narrow, by our tests."], "structure": {"origin_choice": 2, "cell": {"a": 7.73}, "sites": [["Si", "8a", 0.125, 0.125, 0.125], ["Si", "16d", 0.5, 0.5, 0.5], ["N", "32e", 0.2574, 0.2574, 0.2574]], "relaxed_in": "r²SCAN", "starting_structure": "a calculated one from the Open Quantum Materials Database"}, "values": {"gap_slope_with_pressure_meV_per_GPa": 13.6, "gap_slope_with_log_volume_eV": -4.37, "least_direct_gap_slope_with_log_volume_eV": -4.08, "hydrostatic_bulk_modulus_GPa": 322}, "measured": ["Measured: bulk modulus 290 GPa (γ, spinel, equation of state).", "Measured: bulk modulus 300 GPa (γ (cubic spinel), polycrystal).", "Measured: bulk modulus 300 GPa (cubic spinel, isentropic, Birch-Murnaghan fit to shock data, zero-pressure density assumed, shock Hugoniot measurement)."], "ground_state": {"method": "r²SCAN", "program": "dft", "energy_above_hull_meV_per_atom": 161, "band_gap_eV": 4.03, "magnetic_order": "none"}, "notes_on_the_results": {"notes": ["With 2% less and more volume (steps of 0.02 in ln V), and the shape and atoms relaxed, the pressure changes by +6.70 and −6.17 GPa, which is a bulk modulus of 322 GPa.", "The r²SCAN gap changes by +87 meV when squeezed and by −88 meV when stretched, so dE/d ln V is −4.37 eV and dE/dP is 13.6 meV per GPa.", "The least direct gap changes by +82 meV when squeezed and by −82 meV when stretched, so its dE/d ln V is −4.08 eV and its dE/dP is 12.7 meV per GPa.", "The remaining notes are on the crystal's structure and ground state.", "The crystal lies 161 meV per atom above another structure of this formula, a measured one (COD 2102550) in space group P6_3/m."]}, "run_times": {"this_property": ["r²SCAN relaxation in a fixed cell, 3 runs (14 atoms, 7×7×7 k-mesh): from 6 s (1 step) to 10 s (3 steps) on 4 vCPUs (AMD EPYC), summing to 24 s.", "r²SCAN single point with band energies, 3 runs (14 atoms, bands at 22 k-points): from 6 s (5×5×5 k-mesh) to 7 s (4×4×4 k-mesh) on 4 vCPUs (AMD EPYC), summing to 20 s.", "Together these used 2.9 vCPU-minutes."]}}